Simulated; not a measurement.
{"formula": "BaSrCa2Pt", "space_group": "P4/mmm", "property": "electric field gradients and quadrupole couplings", "method": {"name": "r²SCAN", "program": "dft", "known_error": "These runs use the DFT code's usual PAW data, as the ground state did."}, "notes": ["The gradients are for atoms at rest. Vzz is the tensor's principal value of largest size. A coupling is the size of eQVzz/h, for the isotope's tabulated quadrupole moment Q (Stone, IAEA, INDC(NDS)-0833, 2021).", "Spin–orbit coupling is left out, which can move the gradients at and beside Pt. In our tests it moved some heavy elements' by next to nothing, and Bi's in Bi₂Se₃ by over half.", "We haven't compared a gradient at Pt with measurement, so the known error doesn't cover it.", "The gradients are those of the magnetic state, whose order, uneven filling of the orbitals or slight distortion can give a site a gradient or an asymmetry that the structure's symmetry forbids. Where it makes a site's atoms differ, the largest is given. An NQR line leaves out the hyperfine field of that order, which would split it."], "caution": "Some of these results are doubtful; see the notes after them.", "structure": {"cell": {"a": 5.799, "c": 6.027}, "sites": [["Ba", "1a", 0, 0, 0], ["Sr", "1c", 0.5, 0.5, 0], ["Ca", "2e", 0, 0.5, 0.5], ["Pt", "1d", 0.5, 0.5, 0.5]], "relaxed_in": "r²SCAN", "starting_structure": "a calculated one from the Alexandria database"}, "values": {"sites": {"Ba": {"Vzz_1e21_V_per_m2": -0.96, "asymmetry": 0.0, "isotope": "137Ba", "quadrupole_coupling_size_MHz": 5.48, "highest_NQR_line_MHz": 2.74}, "Sr": {"Vzz_1e21_V_per_m2": -10.3, "asymmetry": 0.0, "isotope": "87Sr", "quadrupole_coupling_size_MHz": 76.2, "highest_NQR_line_MHz": 12.7}, "Ca": {"Vzz_1e21_V_per_m2": -5.0, "asymmetry": 0.04, "isotope": "43Ca", "quadrupole_coupling_size_MHz": 4.93, "highest_NQR_line_MHz": 1.06}, "Pt": {"Vzz_1e21_V_per_m2": 3.15, "asymmetry": 0.0, "Vzz_axis": "along c (towards a neighbouring Sr)"}}}, "ground_state": {"method": "r²SCAN", "program": "dft", "energy_above_hull_meV_per_atom": null, "magnetic_order": "ferromagnetic"}, "notes_on_the_results": {"notes": ["By Löwdin's projections in the DFT code, Pt's d orbitals hold 9.19 electrons, and dxy + dx²−y² − (dxz + dyz)/2 − dz² is 0.00, with z along the axis of Vzz. These counts move charge from anions to cations, so they compare only between sites with like neighbours, and to about 0.03 electron. A positive imbalance makes Vzz more positive, but uneven p orbitals, which aren't counted, often outweigh it.", "The gradient at Pt is what is left of large parts that cancel.", "At Ba, Sr and Ca, a coarser mesh of k-points may change the gradient by up to a quarter, or by 0.04 × 10²¹ V/m² where it is small.", "The remaining notes are on the crystal's structure and ground state.", "DFT often gives a metal weak moments that the real one lacks, so this one's may not be real.", "We don't give the energy above the hull, which is in doubt."]}, "run_times": {"this_property": ["r²SCAN single point with electric field gradients (5 atoms, 2,016 k-points, spin-polarised): 8.0 min on 4 vCPUs (Intel Xeon).", "r²SCAN single point with electric field gradients on a coarser k-mesh as a check (5 atoms, 896 k-points, spin-polarised): 2.9 min on 4 vCPUs (Intel Xeon).", "r²SCAN single point (5 atoms, 432 k-points, spin-polarised): 2.8 min on 4 vCPUs (AMD EPYC).", "Together these used 55 vCPU-minutes."]}}